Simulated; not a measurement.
{"formula": "Mg6Zn2Al", "space_group": "Immm", "property": "electric field gradients and quadrupole couplings", "method": {"name": "r²SCAN", "program": "dft", "known_error": "In our tests on 74 crystals, 83 quadrupole couplings of various elements lay typically 10% from the measured ones, and within 25% four times in five, though small ones can be far off."}, "notes": ["The gradients are for atoms at rest. Vzz is the tensor's principal value of largest size. A coupling is the size of eQVzz/h, for the isotope's tabulated quadrupole moment Q (Stone, IAEA, INDC(NDS)-0833, 2021). A site's number counts its element's sites in the structure's order."], "caution": "Some of these results are doubtful; see the notes after them.", "values": {"sites": {"Mg1": {"Vzz_1e21_V_per_m2": -0.51, "asymmetry": 0.05, "isotope": "25Mg", "quadrupole_coupling_size_MHz": 2.47, "highest_NQR_line_MHz": 0.742}, "Mg2": {"Vzz_1e21_V_per_m2": 0.97, "asymmetry": 0.15, "isotope": "25Mg", "quadrupole_coupling_size_MHz": 4.68, "highest_NQR_line_MHz": 1.4}, "Mg3": {"Vzz_1e21_V_per_m2": -1.03, "asymmetry": 0.52, "isotope": "25Mg", "quadrupole_coupling_size_MHz": 4.96, "highest_NQR_line_MHz": 1.42}, "Zn1": {"Vzz_1e21_V_per_m2": 2.2, "asymmetry": 0.99, "isotope": "67Zn", "quadrupole_coupling_size_MHz": 6.48, "highest_NQR_line_MHz": 1.72}, "Zn2": {"Vzz_1e21_V_per_m2": 0.91, "asymmetry": 0.53, "isotope": "67Zn", "quadrupole_coupling_size_MHz": 2.67, "highest_NQR_line_MHz": 0.764}, "Al1": {"Vzz_1e21_V_per_m2": 0.42, "asymmetry": 0.98, "isotope": "27Al", "quadrupole_coupling_size_MHz": 1.48, "highest_NQR_line_MHz": 0.393}, "Al2": {"Vzz_1e21_V_per_m2": -0.66, "asymmetry": 0.53, "Vzz_axis": "along c", "isotope": "27Al", "quadrupole_coupling_size_MHz": 2.35, "highest_NQR_line_MHz": 0.672}}}, "structure": {"cell": {"a": 8.347, "b": 8.913, "c": 9.698}, "sites": [["Mg", "8l", 0, 0.2096, 0.1718], ["Mg", "8m", 0.304, 0, 0.2516], ["Mg", "8n", 0.3109, 0.2821, 0], ["Zn", "4e", 0.1613, 0, 0], ["Zn", "4i", 0, 0, 0.372], ["Al", "2b", 0, 0.5, 0.5], ["Al", "2d", 0.5, 0, 0.5]], "relaxed_in": "r²SCAN", "starting_structure": "a calculated one from the Alexandria database"}, "ground_state": {"method": "r²SCAN", "program": "dft", "energy_above_hull_meV_per_atom": 33, "magnetic_order": "none"}, "notes_on_the_results": {"notes": ["At Al1, a coarser mesh of k-points changes the gradient by 16%.", "At Al2, a coarser mesh of k-points changes the gradient by 14%.", "By Löwdin's projections, Al1's p orbital along the axis of Vzz holds 1.17 electrons, and the two across it 1.25 each on average; Al2's p orbital along the axis of Vzz holds 1.26 electrons, and the two across it 1.22 each on average. These counts move charge from anions to cations, so they compare only between sites with like neighbours, and to about 0.03 electron. In our tests an imbalance of under 0.2 electron followed the gradient poorly.", "At Mg1, Mg2, Mg3, Zn1 and Zn2, a coarser mesh of k-points may change the gradient by up to a quarter, or by 0.04 × 10²¹ V/m² where it is small.", "Where the asymmetry is near 1, Vzz's sign and axis say little."]}, "run_times": {"this_property": ["r²SCAN single point with electric field gradients, 2 runs (18 atoms): 13 s (256 k-points) and 18 s (8×8×8 k-mesh) on 16 vCPUs (AMD EPYC).", "r²SCAN single point (18 atoms, 256 k-points): 14 s on 16 vCPUs (AMD EPYC).", "Together these used 12 vCPU-minutes."]}}